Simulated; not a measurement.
{"formula": "Y5ScPd6", "space_group": "Immm", "property": "Bader charges", "method": {"name": "r²SCAN, with Bader's analysis of the density", "program": "our DFT code", "known_error": "In our tests on over 100 crystals, our DFT code's and VASP's mean charges of an element differed by 0.01 e in the median, and by about 0.3 e at most, in perchlorates, where our DFT code's match a calculation with all the electrons."}, "notes": ["Sites are numbered by element in the order of the structure's list, and are given only where an element's atoms differ by 0.05 e or more.", "A Bader charge is not an oxidation state: in a salt it's usually smaller, and in an alloy it also counts how the atoms share the space.", "Our own script averages the atoms' charges, and gives any maximum of the density on a bond between two like atoms of a non-metal or metalloid to those atoms.", "Electrons between the atoms, as in an electride, count as an atom's unless the density has a maximum there."], "structure": {"cell": {"a": 4.894, "b": 6.941, "c": 14.726}, "sites": [["Y", "2a", 0, 0, 0], ["Y", "4i", 0, 0, 0.3344], ["Y", "4j", 0.5, 0, 0.1668], ["Sc", "2d", 0.5, 0, 0.5], ["Pd", "4h", 0, 0.2377, 0.5], ["Pd", "8l", 0, 0.2599, 0.1594]], "relaxed_in": "r²SCAN", "starting_structure": "a calculated one from the Alexandria database"}, "values": {"mean_charges_e": {"Y": 1.65, "Sc": 1.59, "Pd": -1.64}, "charges_of_unlike_sites_e": {"Pd1": -1.6, "Pd2": -1.66}, "mean_basin_volumes_Å3": {"Y": 15.4, "Sc": 11.5, "Pd": 26.9}}, "ground_state": {"method": "r²SCAN", "program": "our DFT code", "energy_above_hull_meV_per_atom": 39, "magnetic_order": "none"}, "run_times": {"this_property": ["Our DFT code, r²SCAN single point with Bader charges (12 atoms, 360 k-points): 12 s on 16 vCPUs (AMD EPYC)."]}}